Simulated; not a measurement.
{"formula": "Zn2V2O7", "space_group": "C2/m", "property": "Seebeck coefficient against doping and temperature", "of": {"carriers": "holes"}, "method": {"name": "Boltzmann equation at a constant relaxation time, on HSE06's bands with spin–orbit coupling, as our own script fitted them to its levels and r²SCAN's", "program": "The DFT code and BoltzTraP2 26.3.1"}, "notes": ["BoltzTraP2 interpolated the bands from 361 k-points that symmetry leaves distinct, and misses further points near the edges by about 1 meV.", "Each mass is that of one parabolic band with as many holes and the same conductivity or Seebeck coefficient.", "The values without an axis are for grains of all orientations side by side. In so low a symmetry the axes are the conductivity's principal ones, which are found anew at each doping and temperature.", "While one sign of carrier conducts, the coefficient depends on how the relaxation time changes with energy, and not on its length. The second set of values has scattering in proportion to the density of states, which in doped crystals missed measurements by more, nearly always falling short, and sometimes had the wrong sign.", "Doping only moves the Fermi level in the static crystal's bands, which is crude at 10²¹ per cm³. Phonon drag and polarons are left out, and whether the crystal can be so doped or so heated isn't calculated.", "The remaining notes are on the crystal's structure and ground state.", "In our tests on thirteen oxides of pentavalent V, the gap in r²SCAN was from 13% narrower than the measured one to 30% wider, and more often wider."], "caution": "Some of these results are doubtful; see the notes after them.", "structure": {"cell": {"a": 6.576, "b": 8.436, "c": 4.98, "beta": 105.38}, "sites": [["Zn", "4g", 0, 0.3145, 0], ["V", "4i", 0.2353, 0, 0.4005], ["O", "2c", 0, 0, 0.5], ["O", "4i", 0.4223, 0, 0.7234], ["O", "8j", 0.2224, 0.1672, 0.2091]], "relaxed_in": "r²SCAN", "starting_structure": "a calculated one from the Materials Project"}, "values": {"net_doping_per_cm3": [1e+18, 1e+19, 1e+20, 1e+21], "seebeck_coefficient_microvolt_per_K": {"300 K": [654, 456, 261, 102], "600 K": [747, 548, 352, 167], "900 K": [793, 595, 397, 204]}, "seebeck_coefficient_with_scattering_by_density_of_states_microvolt_per_K": {"300 K": [598, 401, 210, 47], "600 K": [683, 485, 288, 106], "900 K": [734, 536, 339, 149]}, "seebeck_coefficient_by_axis_microvolt_per_K": {"best conducting": {"300 K": [647, 449, 254, 89], "600 K": [728, 529, 332, 144], "900 K": [769, 571, 373, 179]}, "second": {"300 K": [653, 455, 259, 132], "600 K": [785, 587, 390, 204], "900 K": [827, 628, 430, 234]}, "third": {"300 K": [671, 473, 281, 96], "600 K": [742, 544, 347, 162], "900 K": [791, 593, 395, 202]}}, "conductivity_over_relaxation_time_1e18_per_ohm_m_s": {"300 K": [0.016, 0.16, 1.6, 15], "600 K": [0.014, 0.14, 1.4, 13], "900 K": [0.012, 0.12, 1.2, 11]}, "conductivity_over_relaxation_time_by_axis_1e18_per_ohm_m_s": {"best conducting": {"300 K": [0.025, 0.25, 2.5, 22], "600 K": [0.02, 0.2, 2.0, 17], "900 K": [0.015, 0.15, 1.5, 13]}, "second": {"300 K": [0.012, 0.12, 1.2, 11], "600 K": [0.011, 0.11, 1.1, 12], "900 K": [0.011, 0.11, 1.1, 11]}, "third": {"300 K": [0.0099, 0.099, 1.0, 11], "600 K": [0.01, 0.1, 1.0, 9.4], "900 K": [0.0087, 0.087, 0.86, 7.9]}}, "fermi_level_below_the_valence_band_top_eV": {"300 K": [-0.13, -0.07, 0.0, 0.1], "600 K": [-0.32, -0.2, -0.08, 0.07], "900 K": [-0.54, -0.36, -0.18, 0.02]}, "conductivity_mass_in_electron_masses": {"300 K": [1.8, 1.8, 1.8, 1.9], "600 K": [2.0, 2.0, 2.0, 2.2], "900 K": [2.4, 2.4, 2.4, 2.6]}, "seebeck_mass_in_electron_masses": {"300 K": [3.5, 3.5, 3.5, 3.7], "600 K": [3.6, 3.6, 3.6, 3.6], "900 K": [3.4, 3.4, 3.4, 3.3]}, "highest_power_factor_over_relaxation_time_1e10_W_per_m_K2_s": {"300 K": 15, "600 K": 36, "900 K": 45}, "doping_at_that_power_factor_per_cm3": {"300 K": 1e+21, "600 K": 1e+21, "900 K": 1e+21}, "seebeck_coefficient_at_that_power_factor_microvolt_per_K": {"300 K": 103, "600 K": 167, "900 K": 204}, "gap_of_these_bands_eV": 3.58}, "ground_state": {"method": "r²SCAN", "program": "dft", "energy_above_hull_meV_per_atom": 23, "magnetic_order": "none"}, "notes_on_the_results": {"notes": ["The bands are r²SCAN's, corrected by a fit to HSE06's own levels at 48 k-points. Near the edges the fit misses a point that is left out of it by about 5 meV, on average.", "The bands have a gap of 3.58 eV, against a gap of 2.40 eV in r²SCAN with spin–orbit coupling.", "Within 0.3 eV of their top, the valence bands have maxima at the zone-boundary point k = (0, 0, 0.5) (one valley) and at Γ (one valley, 0.01 eV lower). Here k is in the reciprocal axes of the conventional cell. Valleys with a barrier of under 15 meV between them count as one.", "The highest power factor is sought among the dopings of 10¹⁷ to 10²¹ per cm³ that give the coefficient the carriers' own sign, and leave the Fermi level within 0.5 eV of the gap. At 600 and 900 K it is still rising at one of those limits.", "The remaining notes are on the crystal's structure and ground state.", "The crystal lies 23 meV per atom above another structure of this formula, one from the Materials Project in space group C2/c."], "on_the_method": {"known_error": "In our only tests with gaps over 1 eV in r²SCAN, on three oxides and TiCoSb, whose gaps reach 2.2 eV, it fell short of all 14 measured coefficients, typically by a third."}}, "run_times": {"this_property": ["r²SCAN+SOC single point with band energies, 6 runs (11 atoms, 80 k-points): from 7 s (bands at 14 k-points) to 22 s (bands at 151 k-points) on 16 vCPUs (AMD EPYC), summing to 82 s.", "Gaussian-process model of a hybrid's correction to the bands, 3 runs: 1 to 2 s each on 4 vCPUs (AMD EPYC), summing to 5 s.", "HSE06+SOC single point with band energies, 2 runs (11 atoms, 36 k-points, light settings): 58 s (bands at 15 k-points) and 82 s (bands at 19 k-points) on 16 vCPUs (AMD EPYC).", "BoltzTraP2, band interpolation and Boltzmann transport (11 atoms, 9 bands, 361 irreducible k-points): 8 s on 4 vCPUs (AMD EPYC).", "BoltzTraP2, band interpolation and search for valleys (11 atoms, 9 bands, 361 irreducible k-points): 5 s on 4 vCPUs (AMD EPYC).", "Together these used 60 vCPU-minutes."]}}